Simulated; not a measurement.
{"formula": "Ho(CH3ON)2(HCO2)3", "space_group": "C2", "property": "lattice thermal conductivity", "of": {"temperature_K": 300}, "method": {"name": "the phonons' Boltzmann equation with three-phonon, four-phonon and isotope scattering, and wave-like tunnelling between branches, on forces from r²SCAN", "program": "Our DFT code, phono3py 4.13 and FourPhonon 1.3, with our own scripts for the force constants", "known_error": "In our tests near 300 K, some in PBEsol, crystals that were too anharmonic for this method or had imaginary modes came out at 0.3 to 4 times the measured value."}, "notes": ["An element's sites are numbered in the order in which the structure lists them.", "Wavevectors q are in the reciprocal axes of the conventional cell.", "Our tests of these vibrations against measurement had no crystal with a partly filled 4f shell in the core.", "The remaining notes are on the crystal's structure and ground state.", "Another structure of this formula may hold other molecules, as an isomer does, and then isn't a form of the same compound.", "Ho is calculated as trivalent, with its 4f electrons held in the core, so their moment and levels are left out. Its PAW file is pslibrary's, regenerated with an added f projector that was set by agreement with VASP.", "The gap in r²SCAN is usually too narrow, but the 4f levels that are left out, above all Pr's and Tb's, can really lie inside a wide gap, and make the real one narrower still."], "caution": "Some of these results are doubtful; see the notes after them.", "values": {"conductivity_W_per_m_K": null}, "structure": {"cell": {"a": 11.24, "b": 7.048, "c": 6.506, "beta": 108.93}, "sites": [["N", "4c", 0.151, 0, 0.9692], ["H", "2a", 0, 0.6039, 0], ["H", "4c", 0.0113, 0.978, 0.681], ["H", "4c", 0.1249, 0.1371, 0.9736], ["H", "4c", 0.1872, 0.148, 0.3881], ["H", "4c", 0.2197, 0.941, 0.0965], ["Ho", "2b", 0, 0.5179, 0.5], ["C", "2a", 0, 0.449, 0], ["C", "4c", 0.0884, 0.9002, 0.7979], ["C", "4c", 0.2386, 0.2195, 0.5421], ["O", "4c", 0.004, 0.3652, 0.831], ["O", "4c", 0.1116, 0.7322, 0.7652], ["O", "4c", 0.1473, 0.6857, 0.3713], ["O", "4c", 0.1755, 0.3309, 0.619]], "relaxed_in": "r²SCAN", "starting_structure": "a measured one from the Crystallography Open Database"}, "ground_state": {"method": "r²SCAN", "program": "our DFT code", "energy_above_hull_meV_per_atom": 121, "magnetic_order_without_4f_moments": "none"}, "notes_on_the_results": {"notes": ["The conductivity isn't settled, since the calculation gives its phonons a mean width of 82.9% of their frequencies, counting none as over 100%, which is too wide for the method, whose limit is 8%. That width may be the method's error, since the crystal has stiff bonds, with phonons up to 3557 cm⁻¹, and where such bonds swing, as in a molecular ion, this method can overstate four-phonon scattering. Without four-phonon scattering, whose calculated rates are unsure once they are so high, the mean width would be 7.1%. The fitted force constants give no imaginary phonon.", "The solution itself came to 2.12 W/(m K), as a mean over directions. That and the figures below may be far off, and count as no values. In our tests, crystals that were too anharmonic mostly came out at 0.4 to 0.9 times their measured conductivities, but CuI at 4 times. The force constants were fitted to the forces in 142 randomly displaced supercells, with Born charges found by perturbation theory in our DFT code with r²SCAN.", "By direction, the solution came to 1.38 W/(m K) along a, 2.52 along b and 1.79 along c, and its principal values are 0.85, 2.52 and 3.01. The lowest lies 30° from a.", "The heat capacity is 2.05 MJ/(m³ K). In displacements as large as classical thermal motion's, the cubic forces are 15% of the harmonic ones. The strongest bonds set that figure, which says little of a loosely held atom. Over all the modes, most of which carry little heat, the phonons' widths are on average 82.9% of their frequencies, and would be 7.1% without four-phonon scattering. Four-phonon collisions make 74% of the scattering of those that carry the heat.", "Half of the heat is carried by phonons below 38 cm⁻¹, and nine tenths below 64, in a spectrum that reaches 3557 and whose widest gap runs from 1751 to 2975. Half is carried by free paths of over 2.2 nm, in modes that hold 0.24% of the heat capacity. Half is carried by phonons that are faster than 2.5 km/s, and half by those that live longer than 0.83 ps. These medians follow whichever modes still carry the heat, so more scattering can raise them. Those figures are of the mean over directions. In the worst one, half of the heat is carried by modes that hold 0.10% of the heat capacity, and the carriers' velocities have a median component that way of 2.3 km/s, and their lifetimes a median of 0.61 ps. In the best, those are 0.08%, 2.2 km/s and 1.3 ps.", "By frequency, in steps of 25 cm⁻¹ from zero, the shares of the heat are 12, 64, 17, 1, 0, 0, 0, 0 and 0%, with 5% above 225. By branch, counted from the lowest at each wavevector, the first 6 carry 29, 32, 32, 1, 0 and 0%, and the other 69 together 6%.", "These are the 8 modes with the largest shares of the heat on this mesh of 210 wavevectors, each with its number of equivalent wavevectors, its frequency, speed and lifetime, and their joint share: branch 3 at q = (0, 0, 1/7), ×2, 38 cm⁻¹, 4.6 km/s, 2.0 ps, 15.0%; branch 2 at q = (1/3, 0, −1/7), ×2, 29 cm⁻¹, 2.6 km/s, 2.9 ps, 9.4%; branch 3 at q = (1/3, 0, 0), ×2, 54 cm⁻¹, 4.7 km/s, 0.57 ps, 6.1%; branch 1 at q = (0, 0, 1/7), ×2, 15 cm⁻¹, 2.3 km/s, 2.9 ps, 5.6%; branch 2 at q = (1/3, 0, 0), ×2, 29 cm⁻¹, 2.5 km/s, 1.7 ps, 5.4%; branch 2 at q = (0, 1/5, 0), ×2, 28 cm⁻¹, 2.9 km/s, 1.3 ps, 5.4%; branch 3 at q = (0, 1/5, 0), ×2, 38 cm⁻¹, 3.5 km/s, 0.62 ps, 3.8%; branch 1 at q = (0, 1/5, 1/7), ×4, 29 cm⁻¹, 2.2 km/s, 1.0 ps, 3.7%. The modes nearest Γ also stand for the longer waves that the mesh misses, so their shares, and those of the lowest frequencies, depend on the mesh. The four-phonon rates are sampled at random, so the lifetime and share of a mode that is scattered mostly that way can be far off.", "It would be 18% higher without four-phonon scattering, the same with one isotope of each element, and the same by relaxation times. Tunnelling between modes gives 97% of it, or 2.1 W/(m K), which is left out of the shares of the heat above. In grains of 100 nm, whose walls scatter every phonon, it is 2.12 W/(m K), or 100% as much. That includes 2.1 W/(m K) of tunnelling, which was calculated again with the walls' scattering added to the modes' widths. Of the heat in those grains, tunnelling aside, half is carried below 38 cm⁻¹ and nine tenths below 65, and the lowest three branches carry 92%. With tunnelling, the conductivity within such a grain is 1.37 W/(m K) along a, 2.51 along b and 1.79 along c. Tunnelling isn't calculated again for the mean values without four-phonon scattering and with one isotope of each element, but is held at 2.1 W/(m K).", "By the fitted force constants, the lowest optical mode at Γ is 76 cm⁻¹, moving the atoms mostly along a, with 50% of its kinetic energy on N, 17% on C (14% on C2), 12% on H, 11% on Ho and 10% on O; and the lowest mode of the waves that double the cell, at q = (0, 0, 1/2), is 42 cm⁻¹, with 35% of its kinetic energy on O (15% on O3 and 13% on O4), 33% on Ho, 18% on C (12% on C3) and 10% on N. A mode can be low because its atoms are heavy, so these shares needn't show which atom is held most loosely.", "At 300 K its phonons are strongly damped. Heat then also shifts their frequencies, which is left out, and can change the value by a third or more. The widths and the four-phonon share may be too high, and the conductivity too low, since the crystal has stiff bonds, with phonons up to 3557 cm⁻¹, and where such bonds swing, as in a molecular ion, this method can overstate four-phonon scattering. The 4f levels of Ho, which scatter phonons and hold heat in a real crystal, are left out. Hydrogen's zero-point motion is large, and its effect on the force constants is left out. In our test, r²SCAN gave LiH 1.5 times its measured conductivity, and NaH 3 times a pressed pellet's.", "A separate calculation of its harmonic spectrum, by frozen waves, found no imaginary mode at its own wavevectors.", "The remaining notes are on the crystal's structure and ground state.", "Another structure of this formula, one from the Materials Project in space group C222_1, lies 7 meV per atom below the crystal."]}, "run_times": {"this_property": ["Drawing of randomly displaced supercells: 4 s on 4 vCPUs (AMD EPYC).", "Our DFT code, r²SCAN single point, 116 runs: from 5 s (100 atoms, 4 k-points) to 18 s (100 atoms, 2×2×2 k-mesh) on 16 vCPUs, summing to 20 min.", "Our DFT code, r²SCAN single point, 30 runs: from 14 s (100 atoms, 2 k-points) to 20 s (75 atoms, 4 k-points) on 4 vCPUs (AMD EPYC), summing to 8.5 min.", "Our DFT code, r²SCAN DFPT permittivity and Born charges with their ground state (25 atoms, 48 k-points): 70 s on 16 vCPUs (AMD EPYC).", "phono3py and FourPhonon, phonon Boltzmann transport with three-phonon scattering and randomly sampled four-phonon processes, after a fit of force constants to given forces (25 atoms, 210 three-phonon q-points): 20 min on 16 vCPUs (AMD EPYC).", "Together these used 12 vCPU-hours."]}}